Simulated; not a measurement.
{"formula": "BaAlSi5O2N7", "space_group": "P1", "property": "Bader charges", "method": {"name": "r²SCAN, with Bader's analysis of the density", "program": "our DFT code", "known_error": "In our tests on over 100 crystals, our DFT code's and VASP's mean charges of an element differed by 0.01 e in the median, and by about 0.3 e at most, in perchlorates, where our DFT code's match a calculation with all the electrons."}, "notes": ["Sites are numbered by element in the order of the structure's list, and are given only where an element's atoms differ by 0.05 e or more.", "A Bader charge is not an oxidation state: in a salt it's usually smaller, and in an alloy it also counts how the atoms share the space.", "Our own script averages the atoms' charges, and gives any maximum of the density on a bond between two like atoms of a non-metal or metalloid to those atoms.", "The remaining notes are on the crystal's structure and ground state.", "The gap in r²SCAN is typically 20 to 30% too narrow, by our tests."], "structure": {"cell": {"a": 4.897, "b": 6.78, "c": 6.821, "alpha": 74.51, "beta": 69.67, "gamma": 69.05}, "sites": [["Ba", "1a", 0, 0, 0], ["Al", "1a", 0.6222, 0.5063, 0.1564], ["Si", "1a", 0.1222, 0.3089, 0.3432], ["Si", "1a", 0.2879, 0.8325, 0.4861], ["Si", "1a", 0.3041, 0.4394, 0.8636], ["Si", "1a", 0.6166, 0.1175, 0.5443], ["Si", "1a", 0.792, 0.632, 0.6676], ["O", "1a", 0.4166, 0.7503, 0.2563], ["O", "1a", 0.8739, 0.4753, 0.4996], ["N", "1a", 0.0155, 0.0753, 0.4591], ["N", "1a", 0.0393, 0.4202, 0.1075], ["N", "1a", 0.115, 0.6594, 0.6928], ["N", "1a", 0.4388, 0.1998, 0.7807], ["N", "1a", 0.4883, 0.2759, 0.3293], ["N", "1a", 0.5721, 0.5298, 0.8965], ["N", "1a", 0.5716, 0.8688, 0.5577]], "relaxed_in": "r²SCAN", "starting_structure": "a calculated one from the Materials Project"}, "values": {"mean_charges_e": {"Ba": 1.61, "Al": 2.53, "Si": 3.22, "O": -1.71, "N": -2.4}, "charges_of_unlike_sites_e": {"N1": -2.41, "N2": -2.41, "N3": -2.41, "N4": -2.32, "N5": -2.41, "N6": -2.42, "N7": -2.42}, "mean_basin_volumes_Å3": {"Ba": 26.8, "Al": 3.6, "Si": 3.1, "O": 15.8, "N": 16.9}}, "ground_state": {"method": "r²SCAN", "program": "our DFT code", "energy_above_hull_meV_per_atom": 0, "magnetic_order": "none"}, "run_times": {"this_property": ["Our DFT code, r²SCAN single point with Bader charges (16 atoms, 240 k-points): 20 s on 16 vCPUs (AMD EPYC)."]}}